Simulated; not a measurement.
{"material": "Sn(100) on Mo₂B(101) (CuAl₂ structure)", "family": "metal films on borides", "design": {"metal": "Sn(100)", "substrate": "Mo2B(101)"}, "interface": "Sn(100) on Mo₂B(101) (CuAl₂ structure)", "metal_structure": "β-tin", "model": "A clean film on a clean face, at 0 K. It is strained to a common cell with at least six of its atoms to a layer, and never to a smaller one or a multiple of that, even where the two lattices match, so it usually meets the face at many different sites. The work of adhesion is the work to part them, or twice the metal's surface energy if that is less. The contact angle follows from it by the Young–Dupré equation.", "method": "r²SCAN+rVV10 with PAW at 450 eV, in the DFT code. The learned potential PET-MAD searched for the face's reconstruction and the film's placing, and DFT relaxed the lowest that it found, with the ceramic's lower half held and the film's outer layers rigid. There is no dipole correction. Each material's crystal and surface energy, and an insulator's band edges, were calculated once beforehand, and aren't among this design's timed runs.", "check_against_measurements": {"summary": "The work of adhesion was compared with published wetting, mostly read at second hand (Samsonov 1973, Passerone 2006 and 2007, and others). Nearly all is of liquid drops, whose works were divided by 0.78, the median ratio of the liquids' measured tensions to the calculated surface energies. On 18 pairs, changes were 1.21 J/m² off, against 1.36 for predicting none. All 18 were calculated to wet fully, though 13 were measured at over 90°, perhaps on oxidised faces. Each value is then twice the metal's surface energy, whatever the substrate. With one disputed pair, Cu on TiB₂, the method is no better than predicting no change. The height is unchecked. Those pairs are all on TiB₂, ZrB₂ and HfB₂, so the other borides are unchecked, as are films of Sb, Bi and compounds.", "properties": {"work of adhesion": {"bar": "missed, with an error in a change of 1.21 J/m² where at most 0.45 was allowed, and 55% of signs right where 80% were needed", "least_change_taken_as_resolved": "1.3 J/m²"}}}, "known_limit": "The work to part is the strained film's, while the metal's surface energy is the unstrained one. The contact angle, the cap on the work of adhesion and any interface energy therefore mix the two, and may be biased where the strain changes the film's area by over 5%, as it does in this cell. The size of that bias wasn't calculated.", "caution": "Some of these results are doubtful; see the notes after them.", "work_of_adhesion_J_per_m2": 1.19, "work_to_part_J_per_m2": 2.95, "work_to_part_before_sides_relax_J_per_m2": 3.44, "work_to_part_by_PET_MAD_J_per_m2": 2.36, "given_back_as_sides_relax_J_per_m2": {"film": 0.35, "ceramic": 0.14}, "contact_angle_degrees": 0, "metal_surface_energy_J_per_m2": 0.59, "ceramic_surface_energy_mean_of_both_faces_J_per_m2": 3.54, "first_layer_above_highest_ceramic_atom_angstrom": 1.86, "first_layer_to_nearest_ceramic_atom": {"Sn–Mo": {"least_angstrom": 2.73, "mean_angstrom": 2.79, "film_atoms": 12, "film_atoms_near_the_least": 12, "near_means_within_angstrom": 0.35}, "Sn–B": {"least_angstrom": 2.43, "mean_angstrom": 2.94, "film_atoms": 12, "film_atoms_near_the_least": 6, "near_means_within_angstrom": 0.35}}, "in_the_top_angstrom_of_a_cell_of_the_bare_face": "2 Mo and 1 B", "area_angstrom2": 120.8, "film_principal_strains": [0.0587, 0.0276], "angle_as_laid_between_film_shortest_in_plane_bond_and_face_shortest_repeat_degrees": 13.6, "k_mesh": [3, 2, 1], "crystals": ["Mo₂B is indexed in I4/mcm, with a = 5.530 Å, c = 4.740 Å, as DFT relaxed it. It started from the Crystallography Open Database's entry 1511240, which PET-MAD relaxed first."], "structure_relaxed_by_PET_MAD": {"cell_angstrom": [[2.116, 8.809, 0.0], [-13.717, 0.0, 0.0], [0.0, 0.0, 30.95]], "elements": ["Mo", "Mo", "Mo", "Mo", "Mo", "Mo", "B", "B", "B", "B", "B", "B", "Mo", "Mo", "Mo", "Mo", "Mo", "Mo", "Mo", "Mo", "Mo", "Mo", "Mo", "Mo", "B", "B", "B", "B", "B", "B", "Mo", "Mo", "Mo", "Mo", "Mo", "Mo", "Mo", "Mo", "Mo", "Mo", "Mo", "Mo", "B", "B", "B", "B", "B", "B", "Mo", "Mo", "Mo", "Mo", "Mo", "Mo", "Mo", "Mo", "Mo", "Mo", "Mo", "Mo", "B", "B", "B", "B", "B", "B", "Mo", "Mo", "Mo", "Mo", "Mo", "Mo", "Mo", "Mo", "Mo", "Mo", "Mo", "Mo", "B", "B", "B", "B", "B", "B", "Mo", "Mo", "Mo", "Mo", "Mo", "Mo", "Mo", "Mo", "Mo", "Mo", "Mo", "Mo", "B", "B", "B", "B", "B", "B", "Mo", "Mo", "Mo", "Mo", "Mo", "Mo", "Sn", "Sn", "Sn", "Sn", "Sn", "Sn", "Sn", "Sn", "Sn", "Sn", "Sn", "Sn", "Sn", "Sn", "Sn", "Sn", "Sn", "Sn", "Sn", "Sn", "Sn", "Sn", "Sn", "Sn", "Sn", "Sn", "Sn", "Sn", "Sn", "Sn", "Sn", "Sn", "Sn", "Sn", "Sn", "Sn", "Sn", "Sn", "Sn", "Sn", "Sn", "Sn", "Sn", "Sn", "Sn", "Sn", "Sn", "Sn"], "positions_angstrom": [[-8.822, 4.518, 5.5], [-12.166, 0.114, 5.5], [-4.249, 4.518, 5.5], [-7.593, 0.114, 5.5], [0.323, 4.518, 5.5], [-3.021, 0.114, 5.5], [-7.81, 2.44, 5.777], [-9.038, 6.844, 5.777], [-3.237, 2.44, 5.777], [-4.465, 6.844, 5.777], [-12.382, 2.44, 5.777], [0.107, 6.844, 5.777], [-5.422, 1.814, 5.97], [-6.651, 6.218, 5.97], [-0.85, 1.814, 5.97], [-2.078, 6.218, 5.97], [-9.995, 1.814, 5.97], [-11.223, 6.218, 5.97], [-6.567, 3.872, 7.101], [-7.796, 8.277, 7.101], [-1.995, 3.872, 7.101], [-3.223, 8.277, 7.101], [-11.14, 3.872, 7.101], [1.349, 8.277, 7.101], [-8.802, 3.2, 7.365], [-10.03, 7.604, 7.365], [-4.229, 3.2, 7.365], [-5.458, 7.604, 7.365], [0.343, 3.2, 7.365], [-0.885, 7.604, 7.365], [-7.719, 1.185, 7.744], [-8.948, 5.589, 7.744], [-3.147, 1.185, 7.744], [-4.375, 5.589, 7.744], [-12.292, 1.185, 7.744], [0.197, 5.589, 7.744], [-5.441, 1.85, 8.937], [-6.67, 6.254, 8.937], [-0.869, 1.85, 8.937], [-2.097, 6.254, 8.937], [-10.014, 1.85, 8.937], [-11.242, 6.254, 8.937], [-10.1, 4.197, 9.232], [-11.328, 8.601, 9.232], [-5.528, 4.197, 9.232], [-6.756, 8.601, 9.232], [-0.955, 4.197, 9.232], [-2.183, 8.601, 9.232], [-7.814, 3.638, 9.521], [-9.042, 8.042, 9.521], [-3.241, 3.638, 9.521], [-4.47, 8.042, 9.521], [-12.386, 3.638, 9.521], [0.103, 8.042, 9.521], [-7.774, 1.294, 10.772], [-8.999, 5.7, 10.768], [-3.199, 1.296, 10.767], [-4.429, 5.699, 10.772], [-12.345, 1.296, 10.773], [0.144, 5.697, 10.772], [-5.438, 0.68, 10.939], [-6.669, 5.085, 10.948], [-0.87, 0.683, 10.952], [-2.097, 5.086, 10.954], [-10.012, 0.683, 10.953], [-11.24, 5.084, 10.94], [-5.587, 3.046, 11.351], [-6.825, 7.45, 11.353], [-1.023, 3.047, 11.354], [-2.247, 7.449, 11.356], [-10.164, 3.046, 11.358], [-11.388, 7.45, 11.35], [-7.91, 3.783, 12.511], [-9.138, 8.2, 12.518], [-3.34, 3.794, 12.523], [-4.557, 8.181, 12.491], [-12.473, 3.776, 12.501], [0.007, 8.183, 12.505], [-6.844, 1.759, 12.963], [-8.067, 6.168, 12.969], [-2.267, 1.762, 12.96], [-3.491, 6.152, 12.992], [-11.404, 1.754, 12.999], [1.072, 6.158, 12.965], [-9.084, 1.077, 13.145], [-10.318, 5.471, 13.115], [-4.516, 1.066, 13.116], [-5.754, 5.475, 13.13], [0.054, 1.069, 13.133], [-1.17, 5.48, 13.149], [-5.646, 3.141, 14.421], [-6.843, 7.56, 14.397], [-1.045, 3.15, 14.388], [-2.285, 7.556, 14.447], [-10.195, 3.162, 14.46], [-11.44, 7.54, 14.408], [-7.834, 2.523, 14.417], [-9.086, 6.912, 14.349], [-3.287, 2.503, 14.355], [-4.512, 6.917, 14.347], [-12.424, 2.509, 14.366], [0.087, 6.923, 14.409], [-6.743, 0.485, 14.871], [-8.058, 4.914, 14.896], [-2.24, 0.506, 14.878], [-3.525, 4.873, 14.943], [-11.419, 0.468, 14.939], [1.186, 4.88, 14.882], [-11.831, 6.327, 17.188], [-15.147, 8.427, 17.133], [-19.63, 4.904, 16.64], [-14.402, 11.524, 16.76], [-20.635, 9.854, 16.296], [-9.954, 11.639, 16.818], [-8.644, 7.15, 16.748], [-11.681, 9.339, 16.605], [-17.922, 7.248, 16.769], [-12.738, 14.224, 16.289], [-17.451, 10.675, 17.174], [-20.978, 12.917, 17.21], [-10.247, 5.575, 19.774], [-11.726, 8.582, 19.578], [-16.91, 5.247, 19.748], [-13.345, 11.332, 19.632], [-18.515, 8.106, 19.667], [-19.827, 10.941, 19.318], [-10.737, 12.837, 19.785], [-14.328, 6.924, 19.617], [-17.691, 13.185, 19.582], [-16.023, 9.863, 19.815], [-21.35, 7.118, 19.654], [-9.042, 10.027, 19.796], [-13.438, 5.192, 22.516], [-15.019, 8.128, 22.516], [-20.297, 5.192, 22.516], [-16.6, 11.064, 22.516], [-21.878, 8.128, 22.516], [-9.742, 11.064, 22.516], [-11.195, 7.394, 22.516], [-12.776, 10.33, 22.516], [-18.053, 7.394, 22.516], [-14.357, 13.267, 22.516], [-19.634, 10.33, 22.516], [-21.215, 13.267, 22.516], [-10.009, 5.192, 25.45], [-11.59, 8.128, 25.45], [-16.868, 5.192, 25.45], [-13.171, 11.064, 25.45], [-18.449, 8.128, 25.45], [-20.03, 11.064, 25.45], [-10.927, 13.267, 25.45], [-14.624, 7.394, 25.45], [-17.786, 13.267, 25.45], [-16.205, 10.33, 25.45], [-21.483, 7.394, 25.45], [-9.346, 10.33, 25.45]]}, "structure_relaxed_by_DFT": {"cell_angstrom": [[2.116, 8.809, 0.0], [-13.717, 0.0, 0.0], [0.0, 0.0, 30.95]], "elements": ["Mo", "Mo", "Mo", "Mo", "Mo", "Mo", "B", "B", "B", "B", "B", "B", "Mo", "Mo", "Mo", "Mo", "Mo", "Mo", "Mo", "Mo", "Mo", "Mo", "Mo", "Mo", "B", "B", "B", "B", "B", "B", "Mo", "Mo", "Mo", "Mo", "Mo", "Mo", "Mo", "Mo", "Mo", "Mo", "Mo", "Mo", "B", "B", "B", "B", "B", "B", "Mo", "Mo", "Mo", "Mo", "Mo", "Mo", "Mo", "Mo", "Mo", "Mo", "Mo", "Mo", "B", "B", "B", "B", "B", "B", "Mo", "Mo", "Mo", "Mo", "Mo", "Mo", "Mo", "Mo", "Mo", "Mo", "Mo", "Mo", "B", "B", "B", "B", "B", "B", "Mo", "Mo", "Mo", "Mo", "Mo", "Mo", "Mo", "Mo", "Mo", "Mo", "Mo", "Mo", "B", "B", "B", "B", "B", "B", "Mo", "Mo", "Mo", "Mo", "Mo", "Mo", "Sn", "Sn", "Sn", "Sn", "Sn", "Sn", "Sn", "Sn", "Sn", "Sn", "Sn", "Sn", "Sn", "Sn", "Sn", "Sn", "Sn", "Sn", "Sn", "Sn", "Sn", "Sn", "Sn", "Sn", "Sn", "Sn", "Sn", "Sn", "Sn", "Sn", "Sn", "Sn", "Sn", "Sn", "Sn", "Sn", "Sn", "Sn", "Sn", "Sn", "Sn", "Sn", "Sn", "Sn", "Sn", "Sn", "Sn", "Sn"], "positions_angstrom": [[-8.822, 4.518, 5.5], [-12.166, 0.114, 5.5], [-4.249, 4.518, 5.5], [-7.593, 0.114, 5.5], [0.323, 4.518, 5.5], [-3.021, 0.114, 5.5], [-7.81, 2.44, 5.777], [-9.038, 6.844, 5.777], [-3.237, 2.44, 5.777], [-4.465, 6.844, 5.777], [-12.382, 2.44, 5.777], [0.107, 6.844, 5.777], [-5.422, 1.814, 5.97], [-6.651, 6.218, 5.97], [-0.85, 1.814, 5.97], [-2.078, 6.218, 5.97], [-9.995, 1.814, 5.97], [-11.223, 6.218, 5.97], [-6.567, 3.872, 7.101], [-7.796, 8.277, 7.101], [-1.995, 3.872, 7.101], [-3.223, 8.277, 7.101], [-11.14, 3.872, 7.101], [1.349, 8.277, 7.101], [-8.802, 3.2, 7.365], [-10.03, 7.604, 7.365], [-4.229, 3.2, 7.365], [-5.458, 7.604, 7.365], [0.343, 3.2, 7.365], [-0.885, 7.604, 7.365], [-7.719, 1.185, 7.744], [-8.948, 5.589, 7.744], [-3.147, 1.185, 7.744], [-4.375, 5.589, 7.744], [-12.292, 1.185, 7.744], [0.197, 5.589, 7.744], [-5.441, 1.85, 8.937], [-6.67, 6.254, 8.937], [-0.869, 1.85, 8.937], [-2.097, 6.254, 8.937], [-10.014, 1.85, 8.937], [-11.242, 6.254, 8.937], [-10.1, 4.197, 9.232], [-11.328, 8.601, 9.232], [-5.528, 4.197, 9.232], [-6.756, 8.601, 9.232], [-0.955, 4.197, 9.232], [-2.183, 8.601, 9.232], [-7.814, 3.638, 9.521], [-9.042, 8.042, 9.521], [-3.241, 3.638, 9.521], [-4.47, 8.042, 9.521], [-12.386, 3.638, 9.521], [0.103, 8.042, 9.521], [-7.761, 1.28, 10.777], [-8.996, 5.685, 10.774], [-3.193, 1.282, 10.77], [-4.422, 5.682, 10.781], [-12.338, 1.281, 10.785], [0.154, 5.682, 10.782], [-5.417, 0.668, 10.926], [-6.655, 5.074, 10.938], [-0.852, 0.672, 10.941], [-2.076, 5.072, 10.937], [-9.991, 0.669, 10.934], [-11.228, 5.075, 10.934], [-5.594, 3.036, 11.34], [-6.825, 7.437, 11.342], [-1.022, 3.036, 11.347], [-2.244, 7.432, 11.337], [-10.166, 3.035, 11.34], [-11.392, 7.44, 11.34], [-7.893, 3.739, 12.503], [-9.119, 8.155, 12.507], [-3.325, 3.748, 12.507], [-4.533, 8.133, 12.471], [-12.452, 3.731, 12.499], [0.026, 8.139, 12.497], [-6.828, 1.722, 12.947], [-8.053, 6.129, 12.955], [-2.254, 1.72, 12.944], [-3.475, 6.116, 12.968], [-11.39, 1.723, 12.978], [1.091, 6.114, 12.955], [-9.078, 1.051, 13.124], [-10.303, 5.433, 13.119], [-4.504, 1.029, 13.114], [-5.742, 5.443, 13.124], [0.064, 1.037, 13.136], [-1.157, 5.452, 13.141], [-5.639, 3.108, 14.398], [-6.802, 7.55, 14.362], [-1.025, 3.134, 14.364], [-2.264, 7.527, 14.432], [-10.17, 3.13, 14.456], [-11.432, 7.504, 14.387], [-7.829, 2.506, 14.423], [-9.076, 6.894, 14.349], [-3.286, 2.486, 14.346], [-4.486, 6.89, 14.338], [-12.398, 2.481, 14.382], [0.101, 6.903, 14.404], [-6.782, 0.447, 14.84], [-8.063, 4.878, 14.873], [-2.256, 0.464, 14.859], [-3.51, 4.836, 14.905], [-11.406, 0.427, 14.898], [1.153, 4.835, 14.878], [-11.792, 6.345, 17.109], [-15.064, 8.338, 17.12], [-19.635, 4.904, 16.592], [-14.384, 11.492, 16.715], [-20.65, 9.825, 16.261], [-9.872, 11.643, 16.845], [-8.599, 7.145, 16.716], [-11.68, 9.394, 16.502], [-17.89, 7.252, 16.74], [-12.753, 14.198, 16.264], [-17.419, 10.667, 17.069], [-20.907, 12.912, 17.205], [-10.282, 5.56, 19.68], [-11.714, 8.42, 19.435], [-16.892, 5.197, 19.609], [-13.357, 11.306, 19.54], [-18.504, 8.063, 19.552], [-19.904, 10.785, 19.213], [-10.742, 12.762, 19.721], [-14.371, 6.89, 19.623], [-17.629, 12.958, 19.479], [-16.059, 9.894, 19.703], [-21.314, 6.958, 19.595], [-9.046, 9.904, 19.727], [-13.475, 5.218, 22.411], [-15.056, 8.155, 22.411], [-20.333, 5.218, 22.411], [-16.637, 11.091, 22.411], [-21.914, 8.155, 22.411], [-9.778, 11.091, 22.411], [-11.231, 7.42, 22.411], [-12.812, 10.357, 22.411], [-18.09, 7.42, 22.411], [-14.393, 13.293, 22.411], [-19.671, 10.357, 22.411], [-21.252, 13.293, 22.411], [-10.045, 5.218, 25.344], [-11.626, 8.155, 25.344], [-16.904, 5.218, 25.344], [-13.207, 11.091, 25.344], [-18.485, 8.155, 25.344], [-20.066, 11.091, 25.344], [-10.964, 13.293, 25.344], [-14.66, 7.42, 25.344], [-17.822, 13.293, 25.344], [-16.241, 10.357, 25.344], [-21.519, 7.42, 25.344], [-9.383, 10.357, 25.344]]}, "work_of_adhesion_is_capped": "The calculated work to part is larger than the metal's own work of cohesion, so the work of adhesion is the latter. The work to part is the interface's, and a margin of under about 0.1 J/m² doesn't settle which would break first.", "notes_on_the_results": {"warnings": ["The first layer's atoms have moved sideways against one another by 1.1 Å in rms, so that layer has turned or rearranged under the rest of the film, and the results are for that structure. In PET-MAD this placing takes 2.36 J/m² to part, against a median of 2.30 for all 16."]}, "run_times": ["search of a film's placings with PET-MAD (156 atoms): 202 s on 16 vCPUs (AMD EPYC).", "r²SCAN+rVV10 relaxation of a slab, 6 runs (48 to 156 atoms): 71 to 1,823 s each on 16 vCPUs (AMD EPYC, Intel Xeon)."]}